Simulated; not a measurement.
{"formula": "La5Au2In", "space_group": "I4/mcm", "property": "orbital make-up of the electronic states", "method": {"name": "r²SCAN, with Löwdin's projections of the states", "program": "our DFT code", "known_error": "In our tests on 61 crystals, our DFT code and VASP agreed within 0.05 eV on a centre and 1 point on a share nine times in ten, but another choice of orbitals often changes a share by 10 to 60% of itself, and typically moves a centre by 0.1 eV, or by 0.3 for an early metal's d and 0.7 for a metal's p."}, "notes": ["Our DFT code projects the states on free atoms' orbitals, made orthogonal by Löwdin's method, and our own script averages over energy, so counts and shares are approximate.", "A shell's centre is the mean energy of the middle 80% of its filled states, over all its element's atoms, and its marks are the means around their 10% and 90% points. Its count includes its share of the bonds, so a formally empty shell has one too.", "Energies are from the Fermi level, and states are counted down to −12 eV, or −17 for La 5d, In 5s and In 5p. A shell may have gaps between its marks, so its centre is a mean and needn't be a level. Weight in a distant band can pull a mark far out, and the centre too.", "Densities of states are of both spins, and are converged to about 5%, except beside narrow peaks and in dips. Those at the Fermi level are averaged over about 0.1 eV, so beside a steep edge they take in its tail.", "The rest of the states lies in shells that aren't named, such as most elements' outer s, or in no orbital, as between the atoms. Most metals' empty p shells aren't projected on, so their neighbours' counts and shares take in part of that weight.", "The d shell of La is wide enough to take in part of the neighbours' states, so its weight in the filled states and at the Fermi level can be too high.", "The f shell of La is empty in the free atom, so its count is mixed in from other states, and its weight in the filled states and at the Fermi level depends much on the projection.", "These states are calculated without spin–orbit coupling, which would split Au 5d and In 5p."], "caution": "The crystal's structure or ground state is in some doubt; see the notes after the results.", "values": {"filled_shells": {"La 5d": {"electrons_per_atom": 2.2, "centre_eV": -1.55, "lower_mark_eV": -5.0, "upper_mark_eV": -0.2}, "La 4f": {"electrons_per_atom": 0.1, "centre_eV": -1.31, "lower_mark_eV": -5.0, "upper_mark_eV": -0.1}, "Au 5d": {"electrons_per_atom": 9.5, "centre_eV": -5.0, "lower_mark_eV": -5.4, "upper_mark_eV": -4.6}, "In 5s": {"electrons_per_atom": 1.2, "centre_eV": -5.23, "lower_mark_eV": -5.7, "upper_mark_eV": -4.2}, "In 5p": {"electrons_per_atom": 2.3, "centre_eV": -1.17, "lower_mark_eV": -2.0, "upper_mark_eV": -0.3}}, "states_at_the_fermi_level_per_eV_per_atom": 0.96, "mean_states_per_eV_per_atom_in_ranges_from_the_fermi_level": {"−1.5 to 0 eV": 0.9, "−0.3 to 0 eV": 1.02, "0 to 0.3 eV": 1.0, "0 to 1.5 eV": 1.43}, "shares_at_the_fermi_level_percent": {"La 5d": 66, "In 5p": 9, "La 4f": 8, "Au 5d": 2, "In 5s": 1, "the rest": 14}, "states_at_the_fermi_level_per_eV_per_atom_of_its_element": {"La 5d": 1.02, "La 4f": 0.13, "Au 5d": 0.077, "In 5s": 0.053, "In 5p": 0.72}}, "structure": {"cell": {"a": 8.444, "c": 14.006}, "sites": [["La", "4c", 0, 0, 0], ["La", "16l", 0.1572, 0.6572, 0.1444], ["Au", "8h", 0.3651, 0.8651, 0], ["In", "4a", 0, 0, 0.25]], "relaxed_in": "r²SCAN", "starting_structure": "a calculated one from the Alexandria database"}, "ground_state": {"method": "r²SCAN", "program": "our DFT code", "energy_above_hull_meV_per_atom": 12, "magnetic_order": "ferromagnetic"}, "notes_on_the_results": {"notes": ["Within 1.5 eV of the Fermi level the density of states, per eV and atom and averaged over about 0.1 eV, is highest (2.18) at the upper end of that range. Within 1.5 eV of the Fermi level it is lowest (0.67) at −1.45 eV.", "The remaining notes are on the crystal's structure and ground state.", "DFT often gives a metal weak moments that the real one lacks, so this one's may not be real."]}, "run_times": {"this_property": ["Our DFT code, r²SCAN single point with density of states (16 atoms, 5×5×5 k-mesh, 10×10×10 k-mesh for the density of states, spin-polarised): 86 s on 16 vCPUs (AMD EPYC)."]}}